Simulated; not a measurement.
{"material": "amorphous Y₀.₇Nb₀.₃O₁.₈ on In₂AsP", "family": "amorphous insulators on silicon, germanium and other cubic channels", "design": {"channel": "In2AsP", "host": "Y", "guest": "Nb", "share": 0.3, "nitrogen": 0}, "what": "one cell of amorphous Y₀.₇Nb₀.₃O₁.₈", "formula": "Nb11Y25O65", "method": "Quenched from the melt with the learned potential PET-MAD, which also gave the vibrations, and relaxed with its cell in r²SCAN (our DFT code). The gap with vibrations is from one snapshot, so its difference from the gap at rest is noisy. A gap is at Γ. It passes over one filled level for every 20 anions, and up to as many empty ones that are spread over fewer than ten atoms. The optical permittivity is from r²SCAN in VASP.", "check_against_measurements": {"summary": "This method failed its check, against internal photoemission from one group on 12 channels and photoemission from seven groups on silicon. Between channels, a change in the insulator's conduction edge over the channel's valence edge was 0.68 eV off (root mean square), where 0.5 was allowed and predicting no change gives 0.70. A change of insulator was 0.69 eV off for electrons, against 0.64, and 0.87 for holes, against 0.92. Without silica, both were about twice as far off as predicting no change. Against internal photoemission, the conduction edges of insulators other than silica lay 0.5 eV too low on silicon, on average, and 0.5 eV too high on germanium. Barriers for holes were 0.7 eV too high on average, and Al₂O₃'s and HfO₂'s on silicon 0.9 to 2.3 eV too high. Nine of the alloy channels weren't compared, SiGe among them. The channel's gap, which the barrier for electrons subtracts, is unchecked, as are the density, the permittivity and the bonds.", "properties": {}}, "caveats": ["By our own rule, a cell is partly crystallised if its cations' strongest Bragg peak is over half a perfect crystal's. Glassy ones have 0.15 to 0.4 of it, and some lie between.", "The hybrid's gaps of these glasses can miss those of real films by about 2 eV either way. Silica's is 9.9 eV against a measured 8.9 (Afanas'ev and Stesmans, 2000)."], "quench_ps": 14.4, "partly_crystallised": false, "density_g_cm3": 4.987, "optical_permittivity_zz": 4.089, "gap_ev": {"r2scan": 3.755, "hse06": 4.827, "dielectric_dependent_pbe0": 5.546, "dielectric_dependent_pbe0_with_vibrations": 5.392}, "cations": {"Nb": {"anions_around": 5.818, "median_bond_angstrom": 1.974}, "Y": {"anions_around": 6.88, "median_bond_angstrom": 2.317}}, "largest_force_left_ev_angstrom": 0.036, "structure_from_learned_potential": {"lattice_angstrom": [[11.328, 0.0, 0.0], [0.0, 11.328, 0.0], [0.0, 0.0, 11.328]], "sites_fractional": [["O", 0.3369, 0.9232, 0.1852], ["Nb", 0.4192, 0.1704, 0.4104], ["Y", 0.2897, 0.1892, 0.0697], ["O", 0.1717, 0.5975, 0.0565], ["Nb", 0.2453, 0.6715, 0.4168], ["O", 0.4751, 0.8892, 0.7623], ["O", 0.691, 0.6843, 0.0276], ["Nb", 0.5209, 0.2485, 0.6604], ["O", 0.4718, 0.5861, 0.0438], ["O", 0.3383, 0.2059, 0.2737], ["Y", 0.9453, 0.1205, 0.1785], ["O", 0.1761, 0.302, 0.6685], ["O", 0.8588, 0.1588, 0.3636], ["O", 0.6234, 0.3924, 0.6299], ["Y", 0.5021, 0.442, 0.9108], ["Y", 0.1989, 0.9862, 0.2882], ["O", 0.5168, 0.5972, 0.7824], ["O", 0.7185, 0.7202, 0.7499], ["Y", 0.147, 0.7535, 0.6749], ["O", 0.5424, 0.533, 0.306], ["O", 0.5875, 0.2077, 0.4984], ["Y", 0.7859, 0.8385, 0.1114], ["O", 0.0651, 0.0912, 0.5049], ["O", 0.0064, 0.9555, 0.2937], ["O", 0.382, 0.7858, 0.4337], ["O", 0.1235, 0.805, 0.4859], ["O", 0.511, 0.0404, 0.3563], ["O", 0.3936, 0.3414, 0.4737], ["O", 0.8584, 0.2366, 0.8764], ["O", 0.9411, 0.7435, 0.9717], ["Y", 0.5693, 0.727, 0.3938], ["Y", 0.8203, 0.381, 0.0127], ["Y", 0.5222, 0.9498, 0.1656], ["O", 0.9485, 0.6458, 0.4222], ["O", 0.9735, 0.4492, 0.9014], ["O", 0.1561, 0.7473, 0.2807], ["O", 0.7448, 0.1982, 0.122], ["Y", 0.733, 0.0872, 0.9309], ["O", 0.7011, 0.9397, 0.2485], ["Y", 0.9185, 0.616, 0.8098], ["O", 0.4969, 0.1256, 0.0871], ["O", 0.8631, 0.8756, 0.4647], ["O", 0.8241, 0.4297, 0.4111], ["O", 0.6312, 0.1853, 0.7593], ["Y", 0.3206, 0.7349, 0.1334], ["Nb", 0.6554, 0.5749, 0.692], ["O", 0.9784, 0.3059, 0.1064], ["Y", 0.6366, 0.4064, 0.4306], ["Y", 0.2807, 0.4477, 0.6078], ["Nb", 0.3246, 0.9148, 0.8495], ["O", 0.4216, 0.3549, 0.746], ["Y", 0.2044, 0.1093, 0.6381], ["Y", 0.8548, 0.5595, 0.2745], ["O", 0.2685, 0.9269, 0.6754], ["Y", 0.9975, 0.9342, 0.8795], ["O", 0.8881, 0.9996, 0.0399], ["O", 0.2898, 0.6462, 0.5887], ["Y", 0.5709, 0.7711, 0.8923], ["Y", 0.0544, 0.2798, 0.819], ["O", 0.7034, 0.4646, 0.1489], ["O", 0.0762, 0.0906, 0.7851], ["O", 0.9635, 0.8, 0.7257], ["O", 0.7076, 0.4777, 0.8444], ["Y", 0.7787, 0.3296, 0.7325], ["Nb", 0.9231, 0.1625, 0.5143], ["O", 0.6386, 0.9228, 0.0017], ["O", 0.3262, 0.6016, 0.2911], ["Nb", 0.5842, 0.2572, 0.1253], ["O", 0.5529, 0.2933, 0.2881], ["Y", 0.7968, 0.8767, 0.6525], ["Nb", 0.0969, 0.4236, 0.0725], ["O", 0.067, 0.5733, 0.6908], ["Nb", 0.6018, 0.6055, 0.1499], ["Y", 0.3752, 0.4143, 0.2705], ["Y", 0.6985, 0.0277, 0.4122], ["O", 0.3094, 0.0642, 0.9092], ["O", 0.3976, 0.8185, 0.9683], ["O", 0.617, 0.5976, 0.532], ["O", 0.4127, 0.127, 0.619], ["Nb", 0.0496, 0.7116, 0.0949], ["O", 0.8164, 0.9711, 0.8118], ["O", 0.1714, 0.5154, 0.4527], ["Y", 0.9764, 0.4932, 0.5357], ["O", 0.1802, 0.8296, 0.8523], ["O", 0.9328, 0.7489, 0.2178], ["O", 0.1348, 0.8433, 0.0752], ["O", 0.1818, 0.3235, 0.9604], ["Nb", 0.9868, 0.8112, 0.3808], ["O", 0.965, 0.5336, 0.1219], ["O", 0.714, 0.687, 0.2631], ["O", 0.4319, 0.3501, 0.0846], ["O", 0.6276, 0.3081, 0.9679], ["O", 0.1389, 0.113, 0.1577], ["O", 0.8078, 0.0747, 0.5849], ["O", 0.6201, 0.8803, 0.5229], ["Y", 0.4303, 0.9227, 0.5682], ["O", 0.9341, 0.3009, 0.6121], ["O", 0.1977, 0.3879, 0.1905], ["O", 0.5096, 0.7535, 0.2015], ["O", 0.2974, 0.0588, 0.4519], ["O", 0.8259, 0.5217, 0.6614]]}, "structure_after_r2scan": {"lattice_angstrom": [[11.337, 0.043, 0.056], [0.043, 10.893, 0.093], [0.056, 0.093, 11.555]], "sites_fractional": [["O", 0.3352, 0.9383, 0.184], ["Nb", 0.4215, 0.1586, 0.4193], ["Y", 0.2895, 0.1908, 0.0762], ["O", 0.1674, 0.5966, 0.0575], ["Nb", 0.2546, 0.6848, 0.4204], ["O", 0.4673, 0.8801, 0.7697], ["O", 0.7015, 0.6637, 0.0312], ["Nb", 0.5193, 0.24, 0.6611], ["O", 0.489, 0.593, 0.0185], ["O", 0.3241, 0.2034, 0.2947], ["Y", 0.9413, 0.1154, 0.1723], ["O", 0.1885, 0.3146, 0.6627], ["O", 0.8466, 0.15, 0.343], ["O", 0.6248, 0.3863, 0.629], ["Y", 0.51, 0.4326, 0.9045], ["Y", 0.197, 0.0012, 0.2927], ["O", 0.5189, 0.5881, 0.7689], ["O", 0.7168, 0.7239, 0.7492], ["Y", 0.1459, 0.7619, 0.6838], ["O", 0.5353, 0.528, 0.3038], ["O", 0.5887, 0.1972, 0.5016], ["Y", 0.7791, 0.8256, 0.1157], ["O", 0.0659, 0.1537, 0.4684], ["O", 0.0042, 0.9592, 0.3015], ["O", 0.4015, 0.7777, 0.4223], ["O", 0.1115, 0.7955, 0.4983], ["O", 0.5123, 0.037, 0.3515], ["O", 0.4112, 0.3526, 0.4805], ["O", 0.8614, 0.2409, 0.878], ["O", 0.9334, 0.7489, 0.9638], ["Y", 0.5938, 0.7413, 0.3816], ["Y", 0.8167, 0.3918, 0.9991], ["Y", 0.5202, 0.9518, 0.167], ["O", 0.9537, 0.6277, 0.4101], ["O", 0.9802, 0.4615, 0.9076], ["O", 0.1723, 0.781, 0.3011], ["O", 0.7327, 0.1731, 0.1299], ["Y", 0.7227, 0.0897, 0.9393], ["O", 0.687, 0.9042, 0.2686], ["Y", 0.9112, 0.6227, 0.8048], ["O", 0.4896, 0.1339, 0.0936], ["O", 0.8605, 0.8669, 0.4677], ["O", 0.8494, 0.3809, 0.4249], ["O", 0.625, 0.1719, 0.761], ["Y", 0.3081, 0.7453, 0.1384], ["Nb", 0.6622, 0.5747, 0.6828], ["O", 0.9662, 0.3094, 0.1071], ["Y", 0.6192, 0.3997, 0.434], ["Y", 0.3029, 0.4614, 0.6166], ["Nb", 0.3186, 0.9206, 0.8543], ["O", 0.4238, 0.3475, 0.7493], ["Y", 0.1913, 0.1171, 0.6186], ["Y", 0.8618, 0.53, 0.2777], ["O", 0.263, 0.9356, 0.6824], ["Y", 0.9876, 0.9477, 0.8735], ["O", 0.8816, 0.9924, 0.0382], ["O", 0.3032, 0.6749, 0.5957], ["Y", 0.5632, 0.7571, 0.9015], ["Y", 0.0602, 0.2937, 0.8075], ["O", 0.6959, 0.435, 0.1557], ["O", 0.0761, 0.0982, 0.7727], ["O", 0.9588, 0.8096, 0.7251], ["O", 0.7146, 0.472, 0.8339], ["Y", 0.7834, 0.3073, 0.7214], ["Nb", 0.9129, 0.2098, 0.4801], ["O", 0.6356, 0.9148, 0.0082], ["O", 0.3119, 0.6028, 0.2867], ["Nb", 0.5883, 0.2625, 0.1354], ["O", 0.5455, 0.2804, 0.2967], ["Y", 0.7918, 0.892, 0.6536], ["Nb", 0.0937, 0.4207, 0.0667], ["O", 0.0729, 0.5744, 0.7008], ["Nb", 0.5943, 0.5907, 0.1492], ["Y", 0.3645, 0.4112, 0.2791], ["Y", 0.6999, 0.0308, 0.4129], ["O", 0.3115, 0.0735, 0.9145], ["O", 0.3892, 0.8203, 0.9733], ["O", 0.6292, 0.5982, 0.5224], ["O", 0.4045, 0.1279, 0.609], ["Nb", 0.038, 0.711, 0.083], ["O", 0.8102, 0.9881, 0.8075], ["O", 0.1894, 0.5227, 0.4684], ["Y", 0.9993, 0.494, 0.5478], ["O", 0.171, 0.837, 0.8604], ["O", 0.9398, 0.7493, 0.217], ["O", 0.132, 0.842, 0.0859], ["O", 0.1796, 0.3216, 0.9575], ["Nb", 0.987, 0.8079, 0.3821], ["O", 0.9606, 0.5367, 0.1216], ["O", 0.7218, 0.6593, 0.2557], ["O", 0.4416, 0.3679, 0.0961], ["O", 0.6329, 0.2966, 0.9694], ["O", 0.1337, 0.1162, 0.1516], ["O", 0.8139, 0.1093, 0.5704], ["O", 0.6198, 0.8867, 0.5315], ["Y", 0.4228, 0.8937, 0.5804], ["O", 0.9496, 0.3082, 0.6267], ["O", 0.1972, 0.3786, 0.1807], ["O", 0.5115, 0.7444, 0.1931], ["O", 0.301, 0.0345, 0.4566], ["O", 0.8309, 0.5255, 0.6536]]}, "run_times": ["r²SCAN and HSE06 on the channel's crystal in our DFT code (8 atoms): 118 s on 16 vCPUs (AMD EPYC).", "melt, quench and vibrations of the glass with PET-MAD, 6 runs (101 atoms): 1,978 to 2,831 s each on 4 vCPUs (AMD EPYC).", "r²SCAN relaxation of the glass in our DFT code, 6 runs (101 atoms): 98 to 548 s each on 16 vCPUs (AMD EPYC, Intel Xeon).", "levels of the glass in our DFT code, once with HSE06 and twice with dielectric-dependent PBE0, 6 runs (101 atoms): 215 to 420 s each on 16 vCPUs (AMD EPYC, Intel Xeon).", "melt and quench of the insulator on the channel with PET-MAD, 10 runs (240 atoms): 745 to 1,573 s each on 16 vCPUs (AMD EPYC, Intel Xeon).", "r²SCAN relaxation of the stack in our DFT code, 10 runs (240 atoms): 264 to 1,631 s each on 16 vCPUs (AMD EPYC, Intel Xeon)."]}